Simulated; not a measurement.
{"formula": "C13H11N3O3", "space_group": "Pc", "property": "band gap under pressure", "method": {"name": "r²SCAN+rVV10, from cells of slightly less and more volume with the shape and atoms relaxed, at 0 K", "program": "dft", "known_error": "In our tests of r²SCAN on nine mostly stiff crystals without moments, the gap's dE/d ln V was on average 1.0 eV from the measured one and its dE/dP 7 meV per GPa, though a soft crystal's error per GPa can be many times that."}, "notes": ["Its molecules, chains or layers are only weakly bound to one another, so the modulus, and any slope per GPa, is rough."], "caution": "The crystal's structure or ground state is in some doubt; see the notes after the results.", "values": {"gap_slope_with_pressure_meV_per_GPa": -110, "gap_slope_with_log_volume_eV": 1.59, "least_direct_gap_slope_with_log_volume_eV": 1.35, "hydrostatic_bulk_modulus_GPa": 14.4}, "structure": {"cell": {"a": 5.001, "b": 9.683, "c": 11.512, "beta": 90.5}, "sites": [["C", "2a", 0, 0.0014, 0], ["C", "2a", 0.0267, 0.4489, 0.5053], ["C", "2a", 0.0557, 0.4796, 0.1125], ["C", "2a", 0.0919, 0.1801, 0.8569], ["C", "2a", 0.1941, 0.0553, 0.0718], ["C", "2a", 0.1956, 0.3385, 0.4805], ["C", "2a", 0.2613, 0.4797, 0.689], ["C", "2a", 0.2902, 0.2323, 0.9272], ["C", "2a", 0.3448, 0.1709, 0.0359], ["C", "2a", 0.3965, 0.3009, 0.558], ["C", "2a", 0.4322, 0.3723, 0.6621], ["C", "2a", 0.8817, 0.3678, 0.1443], ["C", "2a", 0.9483, 0.0637, 0.8924], ["H", "2a", 0.049, 0.2272, 0.7736], ["H", "2a", 0.1668, 0.282, 0.4001], ["H", "2a", 0.2391, 0.0073, 0.1547], ["H", "2a", 0.285, 0.4647, 0.2704], ["H", "2a", 0.4015, 0.3218, 0.8998], ["H", "2a", 0.5262, 0.2155, 0.5361], ["H", "2a", 0.5926, 0.3432, 0.7209], ["H", "2a", 0.569, 0.176, 0.1878], ["H", "2a", 0.7385, 0.4374, 0.9607], ["H", "2a", 0.9066, 0.3217, 0.2304], ["H", "2a", 0.8876, 0.0884, 0.5262], ["O", "2a", 0.645, 0.1051, 0.3416], ["O", "2a", 0.694, 0.0699, 0.7257], ["O", "2a", 0.8396, 0.4846, 0.4265], ["N", "2a", 0.538, 0.2209, 0.108], ["N", "2a", 0.6971, 0.325, 0.0735], ["N", "2a", 0.7521, -0.0077, 0.3163]], "relaxed_in": "r²SCAN+rVV10", "starting_structure": "a measured one from the Crystallography Open Database"}, "ground_state": {"method": "r²SCAN+rVV10", "program": "dft", "energy_above_hull_meV_per_atom": 341, "band_gap_eV": 1.49, "magnetic_order": "none"}, "notes_on_the_results": {"notes": ["With 2% less and more volume (steps of 0.02 in ln V), and the shape and atoms relaxed, the pressure changes by +0.32 and −0.26 GPa, which is a bulk modulus of 14.4 GPa. Each 1% of volume changes a by 0.22%, b by 0.28% and c by 0.51%, and the angles too.", "The r²SCAN+rVV10 gap changes by −33 meV when squeezed and by +30 meV when stretched, so dE/d ln V is 1.59 eV and dE/dP is −110.3 meV per GPa.", "The least direct gap changes by −28 meV when squeezed and by +26 meV when stretched, so its dE/d ln V is 1.35 eV and its dE/dP is −93.4 meV per GPa.", "The remaining notes are on the crystal's structure and ground state.", "Its volume ends 8% smaller than in the measured structure from which it began. The calculation leaves out thermal and zero-point expansion.", "In our tests on crystals of molecules, so narrow a gap in r²SCAN+rVV10 was typically 25 to 40% narrower than HSE06's, which may itself be too narrow."]}, "run_times": {"this_property": ["r²SCAN+rVV10 relaxation in a fixed cell, 7 runs (60 atoms, 72 k-points): from 38 s (1 step) to 3.4 min (9 steps) on 16 vCPUs, summing to 12 min.", "r²SCAN+rVV10 single point with band energies, 3 runs (60 atoms, 16 k-points, bands at 28 k-points): 28 to 33 s each on 16 vCPUs (Intel Xeon), summing to 93 s.", "Together these used 3.6 vCPU-hours."]}}